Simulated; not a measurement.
{"material": "amorphous Al₀.₅Ta₀.₅O₁.₄₅N₀.₃₆ on 4H-SiC", "family": "amorphous insulators on GaN and silicon carbide", "design": {"channel": "4H-SiC", "host": "Ta", "guest": "Al", "share": 0.5, "nitrogen": 0.2}, "what": "one periodic stack of amorphous Al₀.₅Ta₀.₅O₁.₄₅N₀.₃₆ and 4H-SiC(0001), with two interfaces", "formula": "Al19Ta19C120H24N16O64Si120", "method": "Quenched from the melt with the learned potential PET-MAD, and partly relaxed in r²SCAN with the channel's inner planes held. The barriers use this stack's line-up, HSE06 edges for the channel, and dielectric-dependent PBE0 edges for the vibrating glass. The channel is two mirrored halves, whose backs are capped with hydrogen and face each other across a gap.", "check_against_measurements": {"summary": "Barriers for holes were compared with 18 photoemission values from three groups, mostly of simple oxides on GaN. A change of insulator within one group's values was 0.63 eV off, against 1.03 eV for predicting no change, but among the metal oxides alone it was hardly better than predicting no change. Barriers for electrons failed the same check (1.6 eV off, no better than no change), and oxynitrides, the interface's own dipole and the other properties are unchecked.", "properties": {"barrier for holes": {"bar": "missed, with an error in a change of 0.63 eV, where 0.5 was allowed and predicting no change gives 1.03", "least_change_taken_as_resolved": "0.65 eV"}}, "failed": {"barrier for electrons": "an error in a change of 1.63 eV, against a bar of 0.50 and 1.60 for predicting no change"}}, "known_limit": "Against 12 measured cases on GaN and SiC, ten of this method's conduction edges were within about 0.8 eV, as often high as low. MgO's was about 3 eV too low, and that of an oxide of Al and Ti 1.5 eV too high. So a change in the barrier for electrons between insulators was no better than predicting none.", "caveats": ["By our own rule, a cell is partly crystallised if its cations' strongest Bragg peak is over half a perfect crystal's. Glassy ones have 0.15 to 0.4 of it, and some lie between.", "The hybrid's gaps of these glasses can miss those of real films by about 2 eV either way. Silica's is 9.9 eV against a measured 8.9 (Afanas'ev and Stesmans, 2000), and MgO's barriers on GaN are 2.3 eV for holes and 0.1 for electrons, against a measured 1.2 and 2.8 (Supardan and colleagues, 2019)."], "against_photoemission": "This very pair wasn't compared. In the check's Al₂O₃ on 4H-SiC, the insulator's conduction edge over the channel's valence edge is 0.82 eV below one group's measured value, and the barrier for holes is 0.71 eV above one group's measured value. In the check's Al₂Hf₂O₇ on 4H-SiC, the insulator's conduction edge over the channel's valence edge is 0.24 eV below one group's measured value, and the barrier for holes is 1.01 eV above one group's measured value. Nitrogen moves the valence edge, and this design may miss by another amount.", "quench_ps": 13.8, "partly_crystallised": false, "strongest_bragg_peak_of_the_cations": 0.282, "barriers_ev": {"electrons": 0.295, "holes": 1.337}, "r2scan_gap_at_one_k_point_ev": 2.509, "largest_force_left_ev_angstrom": 0.297, "structure_from_learned_potential": {"lattice_angstrom": [[9.228, 5.328, 0.0], [-9.228, 5.328, 0.0], [0.0, 0.0, 45.435]], "sites_fractional": [["Si", 0.0046, 0.5045, 0.6023], ["Si", 0.1662, 0.8362, 0.602], ["Si", 0.0032, 0.002, 0.6022], ["Si", 0.1674, 0.3332, 0.6031], ["Si", 0.3357, 0.6689, 0.6043], ["Si", 0.3375, 0.1747, 0.6036], ["Si", 0.4986, 0.5025, 0.6027], ["Si", 0.6658, 0.8323, 0.6035], ["Si", 0.507, 0.0038, 0.6038], ["Si", 0.6738, 0.3386, 0.6045], ["Si", 0.8342, 0.6713, 0.603], ["Si", 0.8343, 0.1686, 0.603], ["C", 0.1713, 0.671, 0.5897], ["C", 0.3376, 0.0043, 0.5912], ["C", 0.1688, 0.1684, 0.5888], ["C", 0.3316, 0.5017, 0.5894], ["C", 0.5008, 0.8345, 0.5898], ["C", 0.5055, 0.3381, 0.5901], ["C", 0.666, 0.668, 0.5893], ["C", 0.8334, 0.9999, 0.59], ["C", 0.6688, 0.1698, 0.5893], ["C", 0.8371, 0.5049, 0.5894], ["C", 0.0015, 0.8365, 0.5883], ["C", 0.0016, 0.335, 0.5892], ["Si", 0.1676, 0.6672, 0.5478], ["Si", 0.3344, 0.0011, 0.5483], ["Si", 0.1671, 0.1669, 0.5475], ["Si", 0.3327, 0.5004, 0.5478], ["Si", 0.5, 0.8333, 0.548], ["Si", 0.5013, 0.3343, 0.5482], ["Si", 0.6664, 0.6669, 0.5478], ["Si", 0.833, 0.9997, 0.5479], ["Si", 0.6669, 0.1673, 0.5479], ["Si", 0.8336, 0.5006, 0.5479], ["Si", 0.0001, 0.8338, 0.5473], ["Si", 0.0, 0.3334, 0.5477], ["C", 0.1667, 0.5, 0.534], ["C", 0.3333, 0.8333, 0.534], ["C", 0.1667, 1.0, 0.534], ["C", 0.3333, 0.3333, 0.534], ["C", 0.5, 0.6667, 0.534], ["C", 0.5, 0.1667, 0.534], ["C", 0.6667, 0.5, 0.534], ["C", 0.8333, 0.8333, 0.534], ["C", 0.6667, 1.0, 0.534], ["C", 0.8333, 0.3333, 0.534], ["C", 0.0, 0.6667, 0.534], ["C", 0.0, 0.1667, 0.534], ["Si", 0.1667, 0.5, 0.4923], ["Si", 0.3333, 0.8333, 0.4923], ["Si", 0.1667, 1.0, 0.4923], ["Si", 0.3333, 0.3333, 0.4923], ["Si", 0.5, 0.6667, 0.4923], ["Si", 0.5, 0.1667, 0.4923], ["Si", 0.6667, 0.5, 0.4923], ["Si", 0.8333, 0.8333, 0.4923], ["Si", 0.6667, 1.0, 0.4923], ["Si", 0.8333, 0.3333, 0.4923], ["Si", 0.0, 0.6667, 0.4923], ["Si", 0.0, 0.1667, 0.4923], ["C", 0.1667, 0.6667, 0.4784], ["C", 0.3333, 0.0, 0.4784], ["C", 0.1667, 0.1667, 0.4784], ["C", 0.3333, 0.5, 0.4784], ["C", 0.5, 0.8333, 0.4784], ["C", 0.5, 0.3333, 0.4784], ["C", 0.6667, 0.6667, 0.4784], ["C", 0.8333, 0.0, 0.4784], ["C", 0.6667, 0.1667, 0.4784], ["C", 0.8333, 0.5, 0.4784], ["C", 0.0, 0.8333, 0.4784], ["C", 0.0, 0.3333, 0.4784], ["Si", 0.1667, 0.6667, 0.4369], ["Si", 0.3333, 0.0, 0.4369], ["Si", 0.1667, 0.1667, 0.4369], ["Si", 0.3333, 0.5, 0.4369], ["Si", 0.5, 0.8333, 0.4369], ["Si", 0.5, 0.3333, 0.4369], ["Si", 0.6667, 0.6667, 0.4369], ["Si", 0.8333, 0.0, 0.4369], ["Si", 0.6667, 0.1667, 0.4369], ["Si", 0.8333, 0.5, 0.4369], ["Si", 0.0, 0.8333, 0.4369], ["Si", 0.0, 0.3333, 0.4369], ["C", 1.0, 0.5, 0.4232], ["C", 0.1667, 0.8333, 0.4232], ["C", 0.0, 0.0, 0.4232], ["C", 0.1667, 0.3333, 0.4232], ["C", 0.3333, 0.6667, 0.4232], ["C", 0.3333, 0.1667, 0.4232], ["C", 0.5, 0.5, 0.4232], ["C", 0.6667, 0.8333, 0.4232], ["C", 0.5, 1.0, 0.4232], ["C", 0.6667, 0.3333, 0.4232], ["C", 0.8333, 0.6667, 0.4232], ["C", 0.8333, 0.1667, 0.4232], ["Si", 1.0, 0.5, 0.3815], ["Si", 0.1667, 0.8333, 0.3815], ["Si", 0.0, 0.0, 0.3815], ["Si", 0.1667, 0.3333, 0.3815], ["Si", 0.3333, 0.6667, 0.3815], ["Si", 0.3333, 0.1667, 0.3815], ["Si", 0.5, 0.5, 0.3815], ["Si", 0.6667, 0.8333, 0.3815], ["Si", 0.5, 1.0, 0.3815], ["Si", 0.6667, 0.3333, 0.3815], ["Si", 0.8333, 0.6667, 0.3815], ["Si", 0.8333, 0.1667, 0.3815], ["C", 0.1667, 0.6667, 0.3676], ["C", 0.3333, 0.0, 0.3676], ["C", 0.1667, 0.1667, 0.3676], ["C", 0.3333, 0.5, 0.3676], ["C", 0.5, 0.8333, 0.3676], ["C", 0.5, 0.3333, 0.3676], ["C", 0.6667, 0.6667, 0.3676], ["C", 0.8333, 0.0, 0.3676], ["C", 0.6667, 0.1667, 0.3676], ["C", 0.8333, 0.5, 0.3676], ["C", 0.0, 0.8333, 0.3676], ["C", 0.0, 0.3333, 0.3676], ["H", 0.1667, 0.6667, 0.3441], ["H", 0.3333, 0.0, 0.3441], ["H", 0.1667, 0.1667, 0.3441], ["H", 0.3333, 0.5, 0.3441], ["H", 0.5, 0.8333, 0.3441], ["H", 0.5, 0.3333, 0.3441], ["H", 0.6667, 0.6667, 0.3441], ["H", 0.8333, 0.0, 0.3441], ["H", 0.6667, 0.1667, 0.3441], ["H", 0.8333, 0.5, 0.3441], ["H", 0.0, 0.8333, 0.3441], ["H", 0.0, 0.3333, 0.3441], ["Si", 0.9963, 0.5017, 0.9979], ["Si", 0.1671, 0.8382, 0.0008], ["Si", 0.0004, 0.0073, 0.0012], ["Si", 0.1679, 0.3349, 0.0014], ["Si", 0.3243, 0.6656, 0.9993], ["Si", 0.3341, 0.171, 0.0005], ["Si", 0.5009, 0.5047, 0.002], ["Si", 0.6615, 0.8379, 0.001], ["Si", 0.5, 0.0038, 0.0007], ["Si", 0.6628, 0.3365, 0.9991], ["Si", 0.8381, 0.6822, 0.997], ["Si", 0.8321, 0.1703, 0.9985], ["C", 0.1616, 0.6674, 0.0139], ["C", 0.3346, 0.005, 0.0139], ["C", 0.1681, 0.1698, 0.0148], ["C", 0.3328, 0.5039, 0.0143], ["C", 0.4931, 0.8335, 0.0137], ["C", 0.4987, 0.3369, 0.0143], ["C", 0.6685, 0.6729, 0.013], ["C", 0.831, 0.0035, 0.0138], ["C", 0.667, 0.1711, 0.0138], ["C", 0.8311, 0.5069, 0.0112], ["C", 0.0011, 0.8401, 0.0139], ["C", 0.9993, 0.3359, 0.0127], ["Si", 0.1655, 0.6662, 0.0553], ["Si", 0.3338, 0.001, 0.0556], ["Si", 0.1671, 0.167, 0.056], ["Si", 0.333, 0.5009, 0.0557], ["Si", 0.4984, 0.8332, 0.0554], ["Si", 0.4998, 0.3336, 0.0557], ["Si", 0.6678, 0.6679, 0.0552], ["Si", 0.8328, 0.0009, 0.0554], ["Si", 0.6672, 0.1677, 0.0552], ["Si", 0.8332, 0.5018, 0.0542], ["Si", 0.9997, 0.8338, 0.0554], ["Si", 0.9994, 0.3339, 0.0549], ["C", 0.1667, 0.5, 0.0692], ["C", 0.3333, 0.8333, 0.0692], ["C", 0.1667, 1.0, 0.0692], ["C", 0.3333, 0.3333, 0.0692], ["C", 0.5, 0.6667, 0.0692], ["C", 0.5, 0.1667, 0.0692], ["C", 0.6667, 0.5, 0.0692], ["C", 0.8333, 0.8333, 0.0692], ["C", 0.6667, 1.0, 0.0692], ["C", 0.8333, 0.3333, 0.0692], ["C", 0.0, 0.6667, 0.0692], ["C", 0.0, 0.1667, 0.0692], ["Si", 0.1667, 0.5, 0.1108], ["Si", 0.3333, 0.8333, 0.1108], ["Si", 0.1667, 1.0, 0.1108], ["Si", 0.3333, 0.3333, 0.1108], ["Si", 0.5, 0.6667, 0.1108], ["Si", 0.5, 0.1667, 0.1108], ["Si", 0.6667, 0.5, 0.1108], ["Si", 0.8333, 0.8333, 0.1108], ["Si", 0.6667, 1.0, 0.1108], ["Si", 0.8333, 0.3333, 0.1108], ["Si", 0.0, 0.6667, 0.1108], ["Si", 0.0, 0.1667, 0.1108], ["C", 0.1667, 0.6667, 0.1247], ["C", 0.3333, 0.0, 0.1247], ["C", 0.1667, 0.1667, 0.1247], ["C", 0.3333, 0.5, 0.1247], ["C", 0.5, 0.8333, 0.1247], ["C", 0.5, 0.3333, 0.1247], ["C", 0.6667, 0.6667, 0.1247], ["C", 0.8333, 0.0, 0.1247], ["C", 0.6667, 0.1667, 0.1247], ["C", 0.8333, 0.5, 0.1247], ["C", 0.0, 0.8333, 0.1247], ["C", 0.0, 0.3333, 0.1247], ["Si", 0.1667, 0.6667, 0.1663], ["Si", 0.3333, 0.0, 0.1663], ["Si", 0.1667, 0.1667, 0.1663], ["Si", 0.3333, 0.5, 0.1663], ["Si", 0.5, 0.8333, 0.1663], ["Si", 0.5, 0.3333, 0.1663], ["Si", 0.6667, 0.6667, 0.1663], ["Si", 0.8333, 0.0, 0.1663], ["Si", 0.6667, 0.1667, 0.1663], ["Si", 0.8333, 0.5, 0.1663], ["Si", 0.0, 0.8333, 0.1663], ["Si", 0.0, 0.3333, 0.1663], ["C", 1.0, 0.5, 0.18], ["C", 0.1667, 0.8333, 0.18], ["C", 0.0, 0.0, 0.18], ["C", 0.1667, 0.3333, 0.18], ["C", 0.3333, 0.6667, 0.18], ["C", 0.3333, 0.1667, 0.18], ["C", 0.5, 0.5, 0.18], ["C", 0.6667, 0.8333, 0.18], ["C", 0.5, 1.0, 0.18], ["C", 0.6667, 0.3333, 0.18], ["C", 0.8333, 0.6667, 0.18], ["C", 0.8333, 0.1667, 0.18], ["Si", 1.0, 0.5, 0.2217], ["Si", 0.1667, 0.8333, 0.2217], ["Si", 0.0, 0.0, 0.2217], ["Si", 0.1667, 0.3333, 0.2217], ["Si", 0.3333, 0.6667, 0.2217], ["Si", 0.3333, 0.1667, 0.2217], ["Si", 0.5, 0.5, 0.2217], ["Si", 0.6667, 0.8333, 0.2217], ["Si", 0.5, 1.0, 0.2217], ["Si", 0.6667, 0.3333, 0.2217], ["Si", 0.8333, 0.6667, 0.2217], ["Si", 0.8333, 0.1667, 0.2217], ["C", 0.1667, 0.6667, 0.2355], ["C", 0.3333, 0.0, 0.2355], ["C", 0.1667, 0.1667, 0.2355], ["C", 0.3333, 0.5, 0.2355], ["C", 0.5, 0.8333, 0.2355], ["C", 0.5, 0.3333, 0.2355], ["C", 0.6667, 0.6667, 0.2355], ["C", 0.8333, 0.0, 0.2355], ["C", 0.6667, 0.1667, 0.2355], ["C", 0.8333, 0.5, 0.2355], ["C", 0.0, 0.8333, 0.2355], ["C", 0.0, 0.3333, 0.2355], ["H", 0.1667, 0.6667, 0.2591], ["H", 0.3333, 0.0, 0.2591], ["H", 0.1667, 0.1667, 0.2591], ["H", 0.3333, 0.5, 0.2591], ["H", 0.5, 0.8333, 0.2591], ["H", 0.5, 0.3333, 0.2591], ["H", 0.6667, 0.6667, 0.2591], ["H", 0.8333, 0.0, 0.2591], ["H", 0.6667, 0.1667, 0.2591], ["H", 0.8333, 0.5, 0.2591], ["H", 0.0, 0.8333, 0.2591], ["H", 0.0, 0.3333, 0.2591], ["O", 0.3994, 0.5234, 0.8027], ["Al", 0.9438, 0.0061, 0.7135], ["Ta", 0.1856, 0.6941, 0.6694], ["Al", 0.7942, 0.1587, 0.773], ["N", 0.1885, 0.7005, 0.796], ["O", 0.7835, 0.6177, 0.7257], ["O", 0.7531, 0.1665, 0.8712], ["O", 0.02, 0.1794, 0.8554], ["O", 0.7143, 0.2809, 0.7701], ["O", 0.8103, 0.9612, 0.9182], ["Ta", 0.0352, 0.4019, 0.7224], ["Ta", 0.1882, 0.346, 0.8757], ["Ta", 0.4571, 0.7302, 0.8762], ["O", 0.4618, 0.6474, 0.9142], ["N", 0.3781, 0.0964, 0.7524], ["O", 0.0151, 0.0316, 0.9654], ["O", 0.5406, 0.9261, 0.9026], ["O", 0.3885, 0.1841, 0.6945], ["O", 0.6476, 0.8241, 0.6405], ["Al", 0.0057, 0.1614, 0.6582], ["N", 0.109, 0.0142, 0.9174], ["O", 0.6495, 0.9875, 0.7664], ["O", 0.2151, 0.9528, 0.8638], ["O", 0.8717, 0.477, 0.9035], ["O", 0.8543, 0.7297, 0.9614], ["Al", 0.357, 0.5066, 0.7657], ["O", 0.0703, 0.0521, 0.7417], ["O", 0.5569, 0.8045, 0.6901], ["N", 0.9808, 0.5261, 0.7411], ["N", 0.2972, 0.6431, 0.9609], ["N", 0.8403, 0.1713, 0.6412], ["Al", 0.5268, 0.2485, 0.7725], ["O", 0.5345, 0.0035, 0.6398], ["O", 0.4963, 0.51, 0.9655], ["O", 0.8144, 0.3804, 0.8274], ["Ta", 0.345, 0.1291, 0.8374], ["O", 0.8652, 0.7499, 0.8941], ["N", 0.6668, 0.5636, 0.8426], ["Al", 0.9674, 0.7389, 0.7144], ["O", 0.1452, 0.8253, 0.6381], ["O", 0.4085, 0.0801, 0.9114], ["N", 0.4552, 0.2813, 0.8067], ["O", 0.3891, 0.836, 0.7404], ["O", 0.0718, 0.431, 0.858], ["O", 0.0341, 0.3363, 0.9112], ["Ta", 0.9201, 0.877, 0.9292], ["Al", 0.973, 0.0646, 0.824], ["Al", 0.5026, 0.1648, 0.9445], ["O", 0.9002, 0.3435, 0.6916], ["O", 0.3341, 0.7826, 0.8554], ["Al", 0.5797, 0.5393, 0.725], ["O", 0.935, 0.233, 0.7458], ["O", 0.8335, 0.5907, 0.7899], ["O", 0.1371, 0.2181, 0.689], ["O", 0.8755, 0.1599, 0.8085], ["O", 0.1615, 0.314, 0.6392], ["O", 0.6692, 0.1874, 0.9213], ["Al", 0.8557, 0.3502, 0.655], ["O", 0.84, 0.696, 0.6381], ["Ta", 0.1842, 0.7889, 0.8329], ["N", 0.2856, 0.8662, 0.6904], ["Ta", 0.8903, 0.3512, 0.9302], ["Ta", 0.7981, 0.4894, 0.7565], ["N", 0.9956, 0.5041, 0.9597], ["Ta", 0.5872, 0.8386, 0.7372], ["O", 0.1817, 0.5521, 0.6942], ["N", 0.3061, 0.27, 0.8565], ["O", 0.5023, 0.1322, 0.855], ["O", 0.0076, 0.0017, 0.6392], ["O", 0.1713, 0.8345, 0.9653], ["N", 0.357, 0.5291, 0.8628], ["Ta", 0.4076, 0.0303, 0.7134], ["Al", 0.1818, 0.1716, 0.9435], ["O", 0.6375, 0.3213, 0.9637], ["Ta", 0.8922, 0.2775, 0.8446], ["Al", 0.5003, 0.6481, 0.6641], ["Ta", 0.3345, 0.3036, 0.6736], ["O", 0.3385, 0.6734, 0.6417], ["O", 0.5076, 0.0136, 0.9639], ["Al", 0.7756, 0.7553, 0.8564], ["O", 0.8589, 0.0513, 0.6846], ["N", 0.823, 0.1691, 0.9605], ["Al", 0.9909, 0.8273, 0.6571], ["O", 0.6357, 0.7985, 0.8611], ["O", 0.7009, 0.3437, 0.6399], ["O", 0.8893, 0.8879, 0.8329], ["N", 0.4643, 0.4901, 0.6916], ["O", 0.0966, 0.8019, 0.7425], ["N", 0.9909, 0.6696, 0.8482], ["O", 0.1318, 0.7498, 0.9104], ["Ta", 0.4608, 0.4503, 0.8328], ["O", 0.2118, 0.5224, 0.7508], ["O", 0.9783, 0.8839, 0.6931], ["Ta", 0.2213, 0.1368, 0.767], ["Al", 0.5716, 0.1004, 0.8872], ["Ta", 0.6657, 0.9941, 0.6678], ["Al", 0.1496, 0.6826, 0.9464], ["Ta", 0.3533, 0.5127, 0.9427], ["O", 0.7788, 0.8927, 0.7306], ["Ta", 0.1942, 0.7032, 0.7561], ["O", 0.0005, 0.6697, 0.6816], ["O", 0.3427, 0.1995, 0.639], ["O", 0.5971, 0.0655, 0.7001], ["Ta", 0.6753, 0.0018, 0.9383], ["O", 0.1888, 0.326, 0.9654], ["O", 0.2978, 0.3263, 0.7552], ["Al", 0.9652, 0.6504, 0.8881], ["O", 0.6491, 0.8534, 0.9652], ["O", 0.2524, 0.9675, 0.8099], ["N", 0.5232, 0.6455, 0.7479], ["O", 0.2732, 0.3387, 0.916], ["Al", 0.8209, 0.5478, 0.8283], ["O", 0.1292, 0.1252, 0.8029], ["O", 0.3376, 0.1714, 0.9632], ["Al", 0.2266, 0.9525, 0.9021], ["O", 0.4814, 0.5094, 0.6383], ["O", 0.0116, 0.5033, 0.6387], ["O", 0.5869, 0.4016, 0.7475]]}, "structure_after_r2scan": {"lattice_angstrom": [[9.228, 5.328, 0.0], [-9.228, 5.328, 0.0], [0.0, 0.0, 45.435]], "sites_fractional": [["Si", 0.0031, 0.5004, 0.6021], ["Si", 0.1658, 0.8319, 0.6023], ["Si", 0.0047, 0.999, 0.6024], ["Si", 0.1649, 0.3301, 0.6034], ["Si", 0.3319, 0.667, 0.6027], ["Si", 0.3379, 0.1726, 0.6045], ["Si", 0.4988, 0.5027, 0.6025], ["Si", 0.6666, 0.829, 0.6024], ["Si", 0.5087, 0.9997, 0.6044], ["Si", 0.6743, 0.335, 0.605], ["Si", 0.8331, 0.6689, 0.6035], ["Si", 0.8345, 0.1641, 0.6029], ["C", 0.1674, 0.6674, 0.5885], ["C", 0.3381, 0.0019, 0.5922], ["C", 0.17, 0.1664, 0.5892], ["C", 0.3303, 0.4987, 0.5894], ["C", 0.5013, 0.832, 0.5894], ["C", 0.5054, 0.336, 0.5908], ["C", 0.667, 0.6656, 0.5887], ["C", 0.8349, 0.9973, 0.5897], ["C", 0.6687, 0.1668, 0.5895], ["C", 0.8359, 0.5027, 0.5899], ["C", 0.0012, 0.8333, 0.5886], ["C", 1.0, 0.3319, 0.5889], ["Si", 0.1664, 0.6664, 0.5474], ["Si", 0.3347, 0.0007, 0.5487], ["Si", 0.1675, 0.1666, 0.5478], ["Si", 0.3321, 0.4995, 0.5479], ["Si", 0.5002, 0.8331, 0.5478], ["Si", 0.5013, 0.3337, 0.5485], ["Si", 0.6668, 0.6664, 0.5475], ["Si", 0.8335, 0.9994, 0.5478], ["Si", 0.6669, 0.1668, 0.5481], ["Si", 0.8334, 0.5004, 0.5481], ["Si", 0.9999, 0.8331, 0.5475], ["Si", 0.9998, 0.3329, 0.5477], ["C", 0.1667, 0.5, 0.534], ["C", 0.3333, 0.8333, 0.534], ["C", 0.1667, 1.0, 0.534], ["C", 0.3333, 0.3333, 0.534], ["C", 0.5, 0.6667, 0.534], ["C", 0.5, 0.1667, 0.534], ["C", 0.6667, 0.5, 0.534], ["C", 0.8333, 0.8333, 0.534], ["C", 0.6667, 1.0, 0.534], ["C", 0.8333, 0.3333, 0.534], ["C", 0.0, 0.6667, 0.534], ["C", 0.0, 0.1667, 0.534], ["Si", 0.1667, 0.5, 0.4923], ["Si", 0.3333, 0.8333, 0.4923], ["Si", 0.1667, 1.0, 0.4923], ["Si", 0.3333, 0.3333, 0.4923], ["Si", 0.5, 0.6667, 0.4923], ["Si", 0.5, 0.1667, 0.4923], ["Si", 0.6667, 0.5, 0.4923], ["Si", 0.8333, 0.8333, 0.4923], ["Si", 0.6667, 1.0, 0.4923], ["Si", 0.8333, 0.3333, 0.4923], ["Si", 0.0, 0.6667, 0.4923], ["Si", 0.0, 0.1667, 0.4923], ["C", 0.1667, 0.6667, 0.4784], ["C", 0.3333, 0.0, 0.4784], ["C", 0.1667, 0.1667, 0.4784], ["C", 0.3333, 0.5, 0.4784], ["C", 0.5, 0.8333, 0.4784], ["C", 0.5, 0.3333, 0.4784], ["C", 0.6667, 0.6667, 0.4784], ["C", 0.8333, 0.0, 0.4784], ["C", 0.6667, 0.1667, 0.4784], ["C", 0.8333, 0.5, 0.4784], ["C", 0.0, 0.8333, 0.4784], ["C", 0.0, 0.3333, 0.4784], ["Si", 0.1667, 0.6667, 0.4369], ["Si", 0.3333, 0.0, 0.4369], ["Si", 0.1667, 0.1667, 0.4369], ["Si", 0.3333, 0.5, 0.4369], ["Si", 0.5, 0.8333, 0.4369], ["Si", 0.5, 0.3333, 0.4369], ["Si", 0.6667, 0.6667, 0.4369], ["Si", 0.8333, 0.0, 0.4369], ["Si", 0.6667, 0.1667, 0.4369], ["Si", 0.8333, 0.5, 0.4369], ["Si", 0.0, 0.8333, 0.4369], ["Si", 0.0, 0.3333, 0.4369], ["C", 1.0, 0.5, 0.4232], ["C", 0.1667, 0.8333, 0.4232], ["C", 0.0, 0.0, 0.4232], ["C", 0.1667, 0.3333, 0.4232], ["C", 0.3333, 0.6667, 0.4232], ["C", 0.3333, 0.1667, 0.4232], ["C", 0.5, 0.5, 0.4232], ["C", 0.6667, 0.8333, 0.4232], ["C", 0.5, 1.0, 0.4232], ["C", 0.6667, 0.3333, 0.4232], ["C", 0.8333, 0.6667, 0.4232], ["C", 0.8333, 0.1667, 0.4232], ["Si", 1.0, 0.5, 0.3815], ["Si", 0.1667, 0.8333, 0.3815], ["Si", 0.0, 0.0, 0.3815], ["Si", 0.1667, 0.3333, 0.3815], ["Si", 0.3333, 0.6667, 0.3815], ["Si", 0.3333, 0.1667, 0.3815], ["Si", 0.5, 0.5, 0.3815], ["Si", 0.6667, 0.8333, 0.3815], ["Si", 0.5, 1.0, 0.3815], ["Si", 0.6667, 0.3333, 0.3815], ["Si", 0.8333, 0.6667, 0.3815], ["Si", 0.8333, 0.1667, 0.3815], ["C", 0.1667, 0.6667, 0.3676], ["C", 0.3333, 0.0, 0.3676], ["C", 0.1667, 0.1667, 0.3676], ["C", 0.3333, 0.5, 0.3676], ["C", 0.5, 0.8333, 0.3676], ["C", 0.5, 0.3333, 0.3676], ["C", 0.6667, 0.6667, 0.3676], ["C", 0.8333, 0.0, 0.3676], ["C", 0.6667, 0.1667, 0.3676], ["C", 0.8333, 0.5, 0.3676], ["C", 0.0, 0.8333, 0.3676], ["C", 0.0, 0.3333, 0.3676], ["H", 0.1667, 0.6667, 0.3441], ["H", 0.3333, 0.0, 0.3441], ["H", 0.1667, 0.1667, 0.3441], ["H", 0.3333, 0.5, 0.3441], ["H", 0.5, 0.8333, 0.3441], ["H", 0.5, 0.3333, 0.3441], ["H", 0.6667, 0.6667, 0.3441], ["H", 0.8333, 0.0, 0.3441], ["H", 0.6667, 0.1667, 0.3441], ["H", 0.8333, 0.5, 0.3441], ["H", 0.0, 0.8333, 0.3441], ["H", 0.0, 0.3333, 0.3441], ["Si", 0.9944, 0.5015, 1.0], ["Si", 0.1669, 0.8347, 0.001], ["Si", 0.0011, 0.0005, 0.0008], ["Si", 0.1665, 0.3264, 0.0017], ["Si", 0.323, 0.661, 0.0004], ["Si", 0.3356, 0.1658, 0.9999], ["Si", 0.4939, 0.4994, 0.9994], ["Si", 0.6616, 0.8331, 0.0008], ["Si", 0.5017, 0.9996, 0.0003], ["Si", 0.6625, 0.3321, 0.9988], ["Si", 0.8359, 0.6752, 0.9973], ["Si", 0.8345, 0.1673, 0.9985], ["C", 0.1616, 0.6659, 0.0149], ["C", 0.3358, 0.0009, 0.0137], ["C", 0.1678, 0.1629, 0.0149], ["C", 0.3298, 0.4981, 0.0146], ["C", 0.494, 0.8299, 0.0137], ["C", 0.4982, 0.3345, 0.0132], ["C", 0.6647, 0.6664, 0.012], ["C", 0.8322, 0.9995, 0.0134], ["C", 0.6678, 0.1676, 0.0136], ["C", 0.8278, 0.502, 0.0124], ["C", 0.9998, 0.8345, 0.014], ["C", 0.0003, 0.3338, 0.0128], ["Si", 0.1655, 0.6662, 0.0557], ["Si", 0.334, 0.0004, 0.0554], ["Si", 0.1673, 0.1657, 0.0559], ["Si", 0.3327, 0.4997, 0.0557], ["Si", 0.4984, 0.8326, 0.0554], ["Si", 0.4996, 0.3336, 0.055], ["Si", 0.6666, 0.6662, 0.0547], ["Si", 0.8331, 0.0001, 0.0551], ["Si", 0.6672, 0.167, 0.055], ["Si", 0.8319, 0.5007, 0.0546], ["Si", 0.9995, 0.833, 0.0553], ["Si", 0.9998, 0.3334, 0.055], ["C", 0.1667, 0.5, 0.0692], ["C", 0.3333, 0.8333, 0.0692], ["C", 0.1667, 1.0, 0.0692], ["C", 0.3333, 0.3333, 0.0692], ["C", 0.5, 0.6667, 0.0692], ["C", 0.5, 0.1667, 0.0692], ["C", 0.6667, 0.5, 0.0692], ["C", 0.8333, 0.8333, 0.0692], ["C", 0.6667, 1.0, 0.0692], ["C", 0.8333, 0.3333, 0.0692], ["C", 0.0, 0.6667, 0.0692], ["C", 0.0, 0.1667, 0.0692], ["Si", 0.1667, 0.5, 0.1108], ["Si", 0.3333, 0.8333, 0.1108], ["Si", 0.1667, 1.0, 0.1108], ["Si", 0.3333, 0.3333, 0.1108], ["Si", 0.5, 0.6667, 0.1108], ["Si", 0.5, 0.1667, 0.1108], ["Si", 0.6667, 0.5, 0.1108], ["Si", 0.8333, 0.8333, 0.1108], ["Si", 0.6667, 1.0, 0.1108], ["Si", 0.8333, 0.3333, 0.1108], ["Si", 0.0, 0.6667, 0.1108], ["Si", 0.0, 0.1667, 0.1108], ["C", 0.1667, 0.6667, 0.1247], ["C", 0.3333, 0.0, 0.1247], ["C", 0.1667, 0.1667, 0.1247], ["C", 0.3333, 0.5, 0.1247], ["C", 0.5, 0.8333, 0.1247], ["C", 0.5, 0.3333, 0.1247], ["C", 0.6667, 0.6667, 0.1247], ["C", 0.8333, 0.0, 0.1247], ["C", 0.6667, 0.1667, 0.1247], ["C", 0.8333, 0.5, 0.1247], ["C", 0.0, 0.8333, 0.1247], ["C", 0.0, 0.3333, 0.1247], ["Si", 0.1667, 0.6667, 0.1663], ["Si", 0.3333, 0.0, 0.1663], ["Si", 0.1667, 0.1667, 0.1663], ["Si", 0.3333, 0.5, 0.1663], ["Si", 0.5, 0.8333, 0.1663], ["Si", 0.5, 0.3333, 0.1663], ["Si", 0.6667, 0.6667, 0.1663], ["Si", 0.8333, 0.0, 0.1663], ["Si", 0.6667, 0.1667, 0.1663], ["Si", 0.8333, 0.5, 0.1663], ["Si", 0.0, 0.8333, 0.1663], ["Si", 0.0, 0.3333, 0.1663], ["C", 1.0, 0.5, 0.18], ["C", 0.1667, 0.8333, 0.18], ["C", 0.0, 0.0, 0.18], ["C", 0.1667, 0.3333, 0.18], ["C", 0.3333, 0.6667, 0.18], ["C", 0.3333, 0.1667, 0.18], ["C", 0.5, 0.5, 0.18], ["C", 0.6667, 0.8333, 0.18], ["C", 0.5, 1.0, 0.18], ["C", 0.6667, 0.3333, 0.18], ["C", 0.8333, 0.6667, 0.18], ["C", 0.8333, 0.1667, 0.18], ["Si", 1.0, 0.5, 0.2217], ["Si", 0.1667, 0.8333, 0.2217], ["Si", 0.0, 0.0, 0.2217], ["Si", 0.1667, 0.3333, 0.2217], ["Si", 0.3333, 0.6667, 0.2217], ["Si", 0.3333, 0.1667, 0.2217], ["Si", 0.5, 0.5, 0.2217], ["Si", 0.6667, 0.8333, 0.2217], ["Si", 0.5, 1.0, 0.2217], ["Si", 0.6667, 0.3333, 0.2217], ["Si", 0.8333, 0.6667, 0.2217], ["Si", 0.8333, 0.1667, 0.2217], ["C", 0.1667, 0.6667, 0.2355], ["C", 0.3333, 0.0, 0.2355], ["C", 0.1667, 0.1667, 0.2355], ["C", 0.3333, 0.5, 0.2355], ["C", 0.5, 0.8333, 0.2355], ["C", 0.5, 0.3333, 0.2355], ["C", 0.6667, 0.6667, 0.2355], ["C", 0.8333, 0.0, 0.2355], ["C", 0.6667, 0.1667, 0.2355], ["C", 0.8333, 0.5, 0.2355], ["C", 0.0, 0.8333, 0.2355], ["C", 0.0, 0.3333, 0.2355], ["H", 0.1667, 0.6667, 0.2591], ["H", 0.3333, 0.0, 0.2591], ["H", 0.1667, 0.1667, 0.2591], ["H", 0.3333, 0.5, 0.2591], ["H", 0.5, 0.8333, 0.2591], ["H", 0.5, 0.3333, 0.2591], ["H", 0.6667, 0.6667, 0.2591], ["H", 0.8333, 0.0, 0.2591], ["H", 0.6667, 0.1667, 0.2591], ["H", 0.8333, 0.5, 0.2591], ["H", 0.0, 0.8333, 0.2591], ["H", 0.0, 0.3333, 0.2591], ["O", 0.4276, 0.4914, 0.8001], ["Al", 0.9667, 0.0134, 0.7166], ["Ta", 0.1837, 0.6746, 0.668], ["Al", 0.8244, 0.1278, 0.771], ["N", 0.2088, 0.6613, 0.795], ["O", 0.8187, 0.5986, 0.7276], ["O", 0.7826, 0.1445, 0.8723], ["O", 0.0553, 0.1544, 0.8539], ["O", 0.7481, 0.2506, 0.7693], ["O", 0.8271, 0.9522, 0.9192], ["Ta", 0.0624, 0.3662, 0.7182], ["Ta", 0.2311, 0.3213, 0.8725], ["Ta", 0.4733, 0.7024, 0.8742], ["O", 0.4134, 0.6155, 0.9116], ["N", 0.4056, 0.0631, 0.7535], ["O", 0.0208, 0.0148, 0.9647], ["O", 0.5618, 0.9125, 0.9022], ["O", 0.3979, 0.1489, 0.6974], ["O", 0.6607, 0.82, 0.6396], ["Al", 0.0133, 0.1542, 0.6583], ["N", 0.1198, 0.9945, 0.9165], ["O", 0.6727, 0.9583, 0.7658], ["O", 0.2378, 0.9284, 0.8618], ["O", 0.8818, 0.4617, 0.9025], ["O", 0.8524, 0.716, 0.9614], ["Al", 0.3841, 0.4714, 0.7632], ["O", 0.0963, 0.0183, 0.7428], ["O", 0.5928, 0.782, 0.6907], ["N", 0.0091, 0.4779, 0.7428], ["N", 0.2879, 0.6351, 0.9629], ["N", 0.8418, 0.1596, 0.6414], ["Al", 0.5613, 0.2171, 0.7712], ["O", 0.5446, 0.9958, 0.6401], ["O", 0.4653, 0.4992, 0.9636], ["O", 0.847, 0.354, 0.8282], ["Ta", 0.3736, 0.1005, 0.8349], ["O", 0.8834, 0.7329, 0.8929], ["N", 0.6973, 0.5411, 0.8412], ["Al", 0.9927, 0.7414, 0.7149], ["O", 0.1426, 0.8157, 0.6382], ["O", 0.4218, 0.0673, 0.91], ["N", 0.4881, 0.2529, 0.8051], ["O", 0.4121, 0.8034, 0.7384], ["O", 0.0943, 0.3953, 0.863], ["O", 0.0973, 0.413, 0.9248], ["Ta", 0.9309, 0.8596, 0.9286], ["Al", 0.0021, 0.0399, 0.8225], ["Al", 0.514, 0.1566, 0.9431], ["O", 0.9124, 0.3249, 0.6913], ["O", 0.3569, 0.7562, 0.8523], ["Al", 0.62, 0.5121, 0.7258], ["O", 0.956, 0.1776, 0.7403], ["O", 0.8668, 0.5617, 0.7899], ["O", 0.1527, 0.2221, 0.6918], ["O", 0.9073, 0.1349, 0.807], ["O", 0.1494, 0.3071, 0.6388], ["O", 0.6817, 0.1792, 0.9204], ["Al", 0.857, 0.3381, 0.6555], ["O", 0.8348, 0.6927, 0.6391], ["Ta", 0.2054, 0.7609, 0.8304], ["N", 0.2908, 0.8427, 0.6902], ["Ta", 0.9049, 0.3613, 0.9342], ["Ta", 0.8338, 0.4628, 0.7563], ["N", 0.9829, 0.513, 0.9624], ["Ta", 0.6162, 0.808, 0.7369], ["O", 0.1878, 0.5309, 0.6921], ["N", 0.3469, 0.2457, 0.855], ["O", 0.5284, 0.0985, 0.8527], ["O", 0.0132, 0.9967, 0.6393], ["O", 0.1706, 0.8303, 0.9655], ["N", 0.3972, 0.5057, 0.8589], ["Ta", 0.4231, 0.9835, 0.7157], ["Al", 0.1865, 0.1503, 0.9429], ["O", 0.6449, 0.3145, 0.963], ["Ta", 0.921, 0.2483, 0.8453], ["Al", 0.5645, 0.632, 0.6673], ["Ta", 0.356, 0.2749, 0.679], ["O", 0.3191, 0.678, 0.6384], ["O", 0.5164, 0.0086, 0.9635], ["Al", 0.7976, 0.7328, 0.8555], ["O", 0.873, 0.0403, 0.6849], ["N", 0.8362, 0.1696, 0.9602], ["Al", 0.9942, 0.8179, 0.6579], ["O", 0.6617, 0.7745, 0.8646], ["O", 0.7032, 0.3352, 0.6405], ["O", 0.9086, 0.863, 0.8311], ["N", 0.5133, 0.4644, 0.6913], ["O", 0.1182, 0.7619, 0.7422], ["N", 0.0172, 0.6456, 0.8477], ["O", 0.1445, 0.7383, 0.9102], ["Ta", 0.4961, 0.425, 0.8301], ["O", 0.2421, 0.487, 0.7469], ["O", 0.0023, 0.887, 0.6939], ["Ta", 0.2501, 0.1032, 0.7675], ["Al", 0.594, 0.0844, 0.8867], ["Ta", 0.6809, 0.9804, 0.6661], ["Al", 0.1501, 0.6784, 0.9472], ["Ta", 0.3035, 0.4879, 0.9415], ["O", 0.8081, 0.8668, 0.7313], ["Ta", 0.2141, 0.661, 0.7548], ["O", 0.0017, 0.6608, 0.6812], ["O", 0.3446, 0.1968, 0.6407], ["O", 0.6109, 0.0361, 0.7004], ["Ta", 0.6892, 0.9953, 0.9377], ["O", 0.1827, 0.3022, 0.9659], ["O", 0.3286, 0.2908, 0.7535], ["Al", 0.9843, 0.6347, 0.8873], ["O", 0.6514, 0.8471, 0.9649], ["O", 0.2722, 0.9382, 0.807], ["N", 0.5531, 0.6142, 0.7468], ["O", 0.2592, 0.2992, 0.9138], ["Al", 0.8497, 0.5198, 0.828], ["O", 0.1664, 0.106, 0.8041], ["O", 0.3432, 0.1612, 0.9627], ["Al", 0.2412, 0.939, 0.9004], ["O", 0.4903, 0.5183, 0.6377], ["O", 0.0074, 0.493, 0.6385], ["O", 0.6219, 0.3686, 0.7463]]}, "definitions": "The barrier for holes is the channel's valence edge less the insulator's, and that for electrons is the insulator's conduction edge less the channel's. By our own rule, the glass's valence edge passes over one filled level for every 20 anions, which in oxides usually puts it 0.2 to 0.7 eV under the highest, and with nitrogen can put it further. Its conduction edge passes over up to as many empty levels that are spread over fewer than ten atoms.", "run_times": ["r²SCAN and HSE06 on the channel's crystal (8 atoms): 8 s on 16 vCPUs (Intel Xeon).", "melt, quench and vibrations of the glass with PET-MAD, 6 runs (107 atoms): 2,196 to 2,547 s each on 4 vCPUs (AMD EPYC).", "r²SCAN relaxation of the glass in the DFT code, 6 runs (107 atoms): 166 to 390 s each on 16 vCPUs (AMD EPYC, Intel Xeon).", "levels of the glass in the DFT code, once with HSE06 and twice with dielectric-dependent PBE0, 6 runs (107 atoms): 155 to 775 s each on 16 vCPUs (AMD EPYC, Intel Xeon).", "melt and quench of the insulator on the channel with PET-MAD, 10 runs (286 atoms): 1,105 to 1,803 s each on 16 vCPUs (AMD EPYC).", "r²SCAN relaxation of the stack in the DFT code, 10 runs (382 atoms): 246 to 665 s each on 16 vCPUs (Intel Xeon)."]}